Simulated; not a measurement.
{"formula": "Tl2MgVCl6", "space_group": "P2_1/c", "property": "magnetic ground state among collinear orders", "method": {"name": "r²SCAN+U (U = 1 eV on V)", "program": "dft", "known_error": "On oxides and halides with a U in our tests, it told rightly whether a magnet has a net moment or is an antiferromagnet in 158 of 184, missed measured ordered moments by 0.3 μB on average, and gave an order to 10 of 11 that really have none. Its competing phases and elements may have used any of our builds. Put on one zero, their energies agreed within 0.13 meV per atom in nine of ten, but about one magnetic run in fifty ended in another state."}, "notes": ["The moments are spins alone, and a site's is that within a sphere whose radius is about 0.4 of its atom's shortest bond.", "The values with spin–orbit coupling rest on a further run, with no atom moved and the spins started along c. All the others leave it out.", "In our tests on five chlorides and bromides, the gap in r²SCAN with a U was up to 1.5 eV too narrow."], "caution": "Some of these results are doubtful; see the notes after them.", "structure": {"cell": {"a": 7.025, "b": 7.016, "c": 12.199, "beta": 125.15}, "sites": [["Tl", "4e", 0.2537, 0.0231, 0.7501], ["Mg", "2a", 0, 0, 0], ["V", "2d", 0.5, 0, 0.5], ["Cl", "4e", 0.2099, 0.0009, 0.25], ["Cl", "4e", 0.2428, 0.7231, 0.0201], ["Cl", "4e", 0.297, 0.2228, 0.0202]], "relaxed_in": "r²SCAN+U (U = 1 eV on V)", "starting_structure": "a calculated one from the Alexandria database"}, "values": {"magnetic_order": "antiferromagnetic", "kind_of_order_is_decided_in_this_method": true, "net_moment_μB_per_formula_unit": 0.0, "site_moments_μB": {"V": [2.51, -2.51]}, "with_spin_orbit": {"sizes_of_spin_moments_μB": {"V": 2.51}}, "without_it_on_the_same_k_points": {"sizes_of_spin_moments_μB": {"V": 2.51}}, "list_of_orders": [{"order": "the ground state's order (spins opposed in 2/3 of the V–V pairs at 7.03 Å)", "energy_meV_per_magnetic_atom": -0.7}, {"order": "spins opposed in half of the V–V pairs at 7.03 Å", "energy_meV_per_magnetic_atom": -0.5}, {"order": "spins opposed in 1/3 of the V–V pairs at 7.03 Å", "energy_meV_per_magnetic_atom": -0.4}, {"order": "parallel spins", "energy_meV_per_magnetic_atom": 0}]}, "ground_state": {"method": "r²SCAN+U", "program": "dft", "energy_above_hull_meV_per_atom": 21}, "notes_on_the_results": {"notes": ["By their coarse meshes of k-points, the list's energies can be several meV off.", "Spins are opposed in 2/3 of the V–V pairs at 7.03 Å and in none at 9.93 Å. The spins form alternating (001) layers, 5.0 Å apart. With its spins parallel, the net moment is 3.00 μB per formula unit, which counts the spin outside the spheres too. The spins lie 7.0 Å or more apart and hardly couple, so they would be paramagnetic at all but the lowest temperatures.", "This is the lowest state found from nine collinear starts. The list's distances and energies, per V, are from rougher runs with fewer k-points, on the structure relaxed from parallel spins. With the full k-points, and relaxed only where that promised a gain, this state lies 0.7 meV per V below parallel spins. Relaxing this order promised next to no gain, so its structure is the one to which the parallel start relaxed. The list leaves out the state without moments, which lies at +3074."]}}